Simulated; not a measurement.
{"formula": "SrBiVO5", "space_group": "P-1", "property": "band gap", "method": {"name": "HSE06, without phonons or spin–orbit coupling, but for the values that name the coupling", "program": "dft", "known_error": "In our tests on 35 oxides of early transition metals to which it gave over 4 eV, HSE06's gap was always wider than the measured one, mostly an edge of absorption, by 1.0 eV on average."}, "notes": ["HSE06's band edges were sought on its k-mesh, at points where the ground state's bands lie at or near their edges, and where its own levels pointed to a narrower gap. So a place that symmetry doesn't fix is usually taken from those bands, and is only rough.", "The change that spin–orbit coupling makes to the gap is from HSE06 made self-consistent with it.", "Coordinates of k are in the reciprocal axes of the conventional cell."], "values": {"band_gap_eV": 4.03, "gap_type": "indirect", "valence_top_at": "zone-boundary point k = (0.5, 0, 0)", "conduction_bottom_at": "near k = (−0.34, 0.18, 0.34)", "least_direct_gap_eV": 4.19, "least_direct_gap_at": "zone-boundary point k = (0.5, 0, −0.5)", "band_gap_with_spin_orbit_eV": 3.91, "least_direct_gap_with_spin_orbit_eV": 4.06}, "structure": {"cell": {"a": 5.826, "b": 7.067, "c": 7.164, "alpha": 105.28, "beta": 111.26, "gamma": 99.52}, "sites": [["Sr", "2i", 0.1853, 0.1131, 0.326], ["Bi", "2i", 0.4112, 0.7475, 0.9697], ["V", "2i", 0.1801, 0.6568, 0.3711], ["O", "2i", 0.0464, 0.4059, 0.2026], ["O", "2i", 0.0482, 0.2255, 0.6301], ["O", "2i", 0.2596, 0.9976, 0.9698], ["O", "2i", 0.3714, 0.6718, 0.6255], ["O", "2i", 0.3863, 0.8029, 0.3047]], "relaxed_in": "r²SCAN", "starting_structure": "a calculated one from the Open Quantum Materials Database"}, "ground_state": {"method": "r²SCAN", "program": "dft", "energy_above_hull_meV_per_atom": 0, "band_gap_eV": 3.17, "band_gap_with_spin_orbit_eV": 3.09, "magnetic_order": "none"}, "run_times": {"this_property": ["HSE06 single point with band energies, 2 runs (16 atoms): 16 s (18 k-points, bands at 3 k-points) and 27 s (36 k-points, bands at 8 k-points) on 16 vCPUs (AMD EPYC).", "HSE06+SOC single point with band energies (16 atoms, 18 k-points, bands at 3 k-points): 1.9 min on 16 vCPUs (AMD EPYC).", "Together these used 43 vCPU-minutes."]}}